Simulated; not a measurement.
{"what": "the O 1s XPS line at a defect", "defect": "a vacancy of O", "place": "4.4 Å from the electrode's outer plane at interface 2, in the monoclinic HfO₂", "stack": "monoclinic HfO₂(010) between W(110) electrodes", "model": "The clean cell has 243 atoms and an area of 107 Å², with sides of 10.6 and 10.2 Å. It repeats the electrode and the oxide with no vacuum, so it's a shorted capacitor with two interfaces, whose outer planes of metal are 21.1 Å apart. The electrode is 5 atomic planes of bcc W(110). It's strained by +1.9% and −1.6% in the plane, to fit the oxide, which has r²SCAN's lattice. The oxide has its exact formula, with no further oxygen for the electrode. From interface 1 to 2, its planes of 8 cations have 8, 16, 16, 16, 16, 16, 16 and 8 O atoms before, between and after them. The learned potential PET-MAD annealed its faces from 2200 K, with springs that kept the electrode whole and the layers from mixing. r²SCAN took the lowest of 3 such stacks, tried 14 local disturbances on it (none of the last round lowered it by over 0.06 eV), and relaxed its atoms and period. It is one model, and a real interface has many structures.", "method": "XPS binding energies by ΔSCF in VASP 6.6.1, with plane waves to 420 eV and PAW potentials, in the meta-GGA r²SCAN, the meta-GGA LAK and the GGA PBEsol, each self-consistent. A binding energy is the total energy with one core electron taken from one atom, less the ground state's, with the atoms held. The valence electrons relax about the hole. The hole is spherical and has no spin, and the other core electrons are frozen, so there are no multiplets, spin–orbit splittings, satellites or widths. The structures were relaxed beforehand in our DFT code's r²SCAN. The runs have the one k-point (¼, ¼, 0), 0.2 eV of Gaussian smearing and no spin. The electron goes to the Fermi level, so the cell stays neutral. The hole's periodic images are removed by this study's own model of a Gaussian charge between grounded plates, with the oxide's calculated optical permittivity. The metal's electrons screen the hole, partly on its own atom, whose gain is counted in the bands within about 1 eV of the Fermi level. Holes are made only in the metal and within about 5.5 Å of it, since in so small a cell a further one and its images can pull the oxide's conduction band down to the Fermi level. The defect has the lowest form that a search found near its site, from starts that were built by rule or proposed by learned potentials. It's named as it was built, and its bonds show what it became. Only a few of the added and near atoms have a hole. Most near ones were picked for a bond to an added atom or for the largest change of their potential in our DFT code, so they aren't typical. The Fermi level sets its charge. Its own images are removed by that model too, with the static permittivity and a charge that is fitted to the far atoms' levels. The PAW files are Hf_sv_GW, O and W_sv_GW. Where mixing didn't settle, a run went on by direct minimisation, and any error from FEXCP is that first try's.", "known_errors": "Against measurements, this study's HSE06 values (r²SCAN's at metals) were off on average by 0.32 eV (28.4%) in 55 shifts of atoms at interfaces or defects (with the right sign in 50 of the 51 of 0.3 eV or more), 0.33 eV (12.1%) in 16 shifts between layers (with the right sign in 16 of the 16 of 0.3 eV or more) and 0.42 eV (42% of a typical shift of 1 eV) in 38 lines counted from another element's or from a metal's Fermi level. Our marks are 25% with nine right signs in ten for each of the first two groups, and 0.5 eV for the third. By those, the first misses. Without GeO₂'s values, whose miss led us to change Ge's PAW file, the first group was 0.29 eV (26.6%) off, and the first misses. 49 more measured values have no calculated one. A measured peak's assignment to a bonding is itself often inferred, and some were measured on another shell, as Ga's and Ge's 3d. Of the shifts in the first two groups, O's 12 were 0.50 eV (32.1%) off. As a test of the frozen core, HSE06's shifts between gas molecules were set against all-electron ΔSCF in PySCF: O 1s was, on average over 15 shifts, 0.02 eV (1%) off. The oxide's binding energies include this model's interface dipole, and are probably too high: against 18 measurements, such stacks' barriers for electrons in our DFT code's HSE06 were 0.8 eV off on average (25%) with oxidised interfaces and 1.3 eV (42%) with stoichiometric ones, mostly too low. In r²SCAN, in two stacks on Ru, a 4 × 4 mesh of k-points lowered the metal's line by 0.12 to 0.13 eV, which can be most of a metal atom's shift, and six of the oxide's by up to 0.06 eV (6% of a shift of 1 eV). In four stacks, twice the area moved eight of the oxide's lines by −0.07 to +0.12 eV. It raised most those whose hole draws part of an electron into the oxide, as happens where the barrier is low. ", "conventions": "A shift is positive where the binding energy is higher, and counts from a layer's mean line in the clean stack: O 1s from that of the monoclinic HfO₂(010). A mean line is that of the layer's regular inner atoms, with their mean initial state and the mean screening of up to three of them. In the oxide they are those 3 to 5.5 Å from the metal, which screens them more than it would a thick film, and so unevenly that this zero is uncertain by a few tenths of an eV. A shift's initial-state part is that of the core's Kohn–Sham level in the ground state, and its final-state part is the rest, which comes from how the hole is screened. Each binding energy is calculated as a difference from the same line in a gas, and put on an absolute scale by the measured O 1s at 539.9 eV in H₂O (as given in Huang, J. Chem. Theory Comput., 20, 7990, 2024). A shift uses no measured value. Bader charges are our DFT code's, in r²SCAN, without the hole. Atoms keep their numbers in the clean stack. A depth counts from the plane that divides two layers, which an interface's own atoms can lie on either side of. Added atoms follow the last. A change is an atom's binding energy with the defect, less its own in the clean stack. Places in Å count from the defect's centre, with z across the layers.", "mean_lines_of_the_clean_stack": [{"line": "O 1s", "layer": "monoclinic HfO₂(010)", "inner_atoms": 32, "of_which_a_hole_counts_in_the_mean": 3, "shift_eV": "the zero", "O 1s binding energy from the Fermi level, eV": {"r²SCAN": 530.94, "LAK": 530.86, "PBEsol": 531.07}, "standard_deviation_of_their_initial_state_shifts_in_PBEsol_eV": 0.31, "part of the line that is screening by the other layers, in the continuum model, eV": -0.29}], "the_same_atoms_in_the_clean_stack": [{"atom": "O220", "place": "3.8 Å into the monoclinic HfO₂(010) from the electrode's outer plane at interface 2", "bonds_angstrom": {"Hf232": 2.142, "Hf231": 2.198, "Hf205": 2.247, "Hf210": 2.255}, "bader_charge": -1.41, "O 1s shift, eV": {"r²SCAN": 0.12, "LAK": 0.1, "PBEsol": 0.12}, "parts_of_PBEsol's_shift_eV": {"initial_state": 0.13, "final_state": -0.01}, "O 1s binding energy from the Fermi level, eV": {"r²SCAN": 531.06, "LAK": 530.96, "PBEsol": 531.19}, "its_gain_of_electrons_with_the_hole_in_r²SCAN": 0.0}], "with_the_defect": [{"place": "4.4 Å into the monoclinic HfO₂(010) from the electrode's outer plane at interface 2", "atoms_with_a_hole": [{"atom": "O220", "which": "2.0 Å from the defect's centre", "place": "3.9 Å into the monoclinic HfO₂(010) from the electrode's outer plane at interface 2", "bonds_angstrom": {"Hf210": 2.148, "Hf231": 2.153, "Hf205": 2.233, "Hf232": 2.74}, "bader_charge": -1.42, "O 1s shift, eV": {"r²SCAN": 0.42, "LAK": 0.46, "PBEsol": 0.32}, "parts_of_PBEsol's_shift_eV": {"initial_state": 0.51, "final_state": -0.19}, "O 1s binding energy from the Fermi level, eV": {"r²SCAN": 531.36, "LAK": 531.32, "PBEsol": 531.39}, "its_gain_of_electrons_with_the_hole_in_r²SCAN": 0.01, "change_eV": {"r²SCAN": 0.3, "LAK": 0.36, "PBEsol": 0.21}, "parts_of_PBEsol's_change_eV": {"initial_state": 0.38, "final_state": -0.17}}], "near_atoms_angstrom": {"O220": [0.34, 1.95, 0.42], "Hf207": [0.2, -1.95, -1.28], "Hf210": [1.95, 1.13, -0.73], "Hf231": [-1.24, 1.41, 1.79], "O202": [1.81, -0.67, -1.75], "O227": [-2.51, -0.01, 0.86], "O219": [-1.04, -2.5, 0.21], "O191": [-0.76, -0.71, -2.57], "O226": [2.65, 0.14, 0.87], "O194": [0.53, 1.88, -2.23], "O222": [1.51, -2.59, 0.24], "O237": [0.97, -1.68, 2.68], "O241": [-1.18, -0.14, 3.11], "O217": [-2.24, 2.6, 0.3], "Hf205": [-0.69, 3.23, -1.09], "O199": [-2.1, 1.84, -2.17], "Hf211": [-3.44, 0.93, -0.68]}, "PBEsol's initial-state changes of the near atoms' lines, with no hole, eV": {"O220 1s": 0.38, "Hf207 4f": 0.18, "Hf210 4f": 0.15, "Hf231 4f": 0.0, "O202 1s": 0.37, "O227 1s": 0.16, "O219 1s": 0.18, "O191 1s": 0.28, "O226 1s": 0.17, "O194 1s": 0.05, "O222 1s": 0.16, "O237 1s": 0.01, "O241 1s": 0.11, "O217 1s": -0.1, "Hf205 4f": 0.07, "O199 1s": 0.1, "Hf211 4f": -0.02}}], "median minutes for one hole on 32 CPUs, with each functional starting from the last one's orbitals": {"PBEsol": 23.9, "r²SCAN": 7.0, "LAK": 12.8}, "run_times": ["single points of the ground state in VASP, in PBEsol, then r²SCAN, then LAK, 2 runs (242 to 243 atoms): 2,683 to 2,712 s each on 32 vCPUs (AMD EPYC).", "single points with a core hole in VASP, in PBEsol, then r²SCAN, then LAK, 5 runs (242 to 243 atoms): 1,534 to 5,496 s each on 32 vCPUs (AMD EPYC, Intel Xeon)."]}